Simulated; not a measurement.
{"formula": "CoAuF5", "space_group": "C2/c", "property": "relaxed structure and formation energy", "method": {"name": "r²SCAN+U (U = 2.3 eV on Co)", "program": "our DFT code", "known_error": "On oxides and halides with a U in our tests, it missed measured formation enthalpies by 0.03 eV per atom and volumes by 1% on average. Its competing phases and elements may have used any of our builds. Put on one zero, their energies agreed within 0.13 meV per atom in nine of ten, but about one magnetic run in fifty ended in another state."}, "notes": ["A learned potential took the relaxation's first steps, and DFT finished it. No distortion of lower symmetry was looked for, except any that an order of spins or orbitals brings, so the crystal may be unstable against one.", "The values with spin–orbit coupling rest on a further run, with no atom moved and the spins started along c. All the others leave it out. In our tests on six compounds, our DFT code and VASP differed by 0.01 eV per atom on average in the coupling's effect on the formation energy.", "The energies of the metals with a U, and of O₂, F₂ and Cl₂, each have a shift that is fitted to measured formation enthalpies.", "In our tests on fluorides of Cr and Co, the method favoured the metal's higher valence by about 0.2 eV per metal atom, which bears on the energy above the hull.", "A label such as F1 counts that element's sites, in the structure's order.", "The formation energy is relative to Co's fitted energy, fcc Au and F₂'s fitted energy.", "Our list of phases has no other structure of this formula, so none was compared.", "In our tests on five chlorides and bromides, the gap in r²SCAN with a U was up to 1.5 eV too narrow. We have tested no fluoride, whose gap may be several eV too narrow.", "r²SCAN+U can choose the wrong magnetic order, or give one to a crystal that really has none."], "caution": "Some of these results are doubtful; see the notes after them.", "values": {"formation_energy_eV_per_atom": -1.696, "energy_above_hull_meV_per_atom": 17, "band_gap_eV": 1.19, "gap_is_direct": false, "least_direct_gap_eV": 1.25, "density_g_per_cm3": 5.91, "volume_Å3_per_atom": 14.09, "magnetic_order": "antiferromagnetic", "kind_of_order_is_decided_in_this_method": true, "net_moment_μB_per_formula_unit": 0.0, "formation_energy_with_spin_orbit_eV_per_atom": -1.711, "band_gap_with_spin_orbit_eV": 1.23, "dimensions_of_bonding": 3, "is_polar": false, "nearest_neighbours_Å": {"Au–F": 1.94, "Co–F": 1.95}, "neighbours": {"Co": "6 F (2 at 1.95, 2 at 2.04 and 2 at 2.08 Å) [CoF₆ octahedron, angles 86 to 94°]", "Au": "4 F (2 at 1.94 and 2 at 1.95 Å) [AuF₄ square]", "F1": "2 Co at 1.95 Å (156° apart)", "F2": "1 Au at 1.94 Å and 1 Co at 2.04 Å (Au–F–Co 145°)", "F3": "1 Au at 1.95 Å and 1 Co at 2.08 Å (Au–F–Co 128°)"}, "shortest_distances_of_other_pairs_Å": {"Co–Au": 3.62, "Co–Co": 3.82, "Au–Au": 3.82}, "lowest_mixture_of_other_formulas": [{"formula": "CoAu2F8", "space_group": "P2_1/c", "share_of_atoms": 0.786, "formation_energy_eV_per_atom": -1.535, "structure_is_by_analogy": true}, {"formula": "CoF2", "space_group": "P4_2/mnm", "share_of_atoms": 0.214, "formation_energy_eV_per_atom": -2.363, "structure_is_from": "the Materials Project"}], "energy_above_that_mixture_meV_per_atom": 17}, "structure": {"cell": {"a": 7.234, "b": 7.586, "c": 7.631, "beta": 109.59}, "sites": [["Co", "4a", 0, 0, 0], ["Au", "4b", 0, 0.5, 0], ["F", "4e", 0, 0.0536, 0.25], ["F", "8f", 0.0487, 0.2568, 0.9499], ["F", "8f", 0.2034, 0.4355, 0.3969]], "relaxed_in": "r²SCAN+U (U = 2.3 eV on Co)", "before_relaxation": {"source": "a guess, made by putting other elements into another crystal's structure, and relaxing or resizing it with learned potentials", "space_group": "C2/c", "cell": {"a": 7.209, "b": 7.601, "c": 7.54, "beta": 109.42}, "sites": [["Co", "4a", 0, 0, 0], ["Au", "4b", 0, 0.5, 0], ["F", "4e", 0, 0.0472, 0.25], ["F", "8f", 0.0518, 0.251, 0.9636], ["F", "8f", 0.2108, 0.4356, 0.3978]]}}, "notes_on_the_results": {"notes": ["The hull is built from a list of measured and predicted phases of these elements, in the same method. Most of those were relaxed by a learned potential and then loosely by DFT, which in a few left the potential's cell as it was. Where a further search of such a phase's structure and magnetic order ended lower and lowers the hull, that result counts.", "In a separate calculation of its elastic constants at 0 K, a strain lowered the structure's energy, so it came out mechanically unstable. These values are for it undistorted.", "Through its 6 F, Co shares corners with 2 Co (Co–F–Co 156°) and 4 Au. Through its 4 F, Au shares corners with 4 Co.", "Occupations of the d shells' natural orbitals, out of 1 for each spin, with U = 2.3 eV on Co: Co, majority 1.00 × 3, 0.98 × 2 and minority 0.99, 0.97, 0.11, 0.07, 0.04.", "The electrons with a U may settle in several states, and this is the lowest that a search found in this cell.", "The band gap is indirect, from a point near k = (0.44, 0.11, 0.02) to the zone-boundary point k = (0, 1, 0). The least direct gap lies at the zone-boundary point k = (0, 1, 0). Here k is in the reciprocal axes of the conventional cell."]}, "run_times": {"relaxation_and_ground_state": ["The learned potential PET-OMat, first guess at the structure, which DFT may not use (14 atoms): 15 s on 4 vCPUs (AMD EPYC).", "Our DFT code, r²SCAN+U single point, 12 runs (14 atoms): from 9 s (45 k-points, light settings) to 23 s (45 k-points, spin-polarised) on 4 vCPUs (AMD EPYC), summing to 3.7 min.", "Our DFT code, r²SCAN+U single point, 10 runs: from 11 s (28 atoms, 24 k-points, spin-polarised, light settings) to 31 s (14 atoms, 192 k-points, spin-polarised) on 16 vCPUs (AMD EPYC), summing to 3.1 min.", "Our DFT code, r²SCAN+U search for the lowest filling of the orbitals, 2 runs (14 atoms, 12 k-points, spin-polarised, light settings): 21 s to 2.4 min each on 4 vCPUs (AMD EPYC).", "Our DFT code, r²SCAN+U relaxation, 2 runs (14 atoms): 14 s (200 k-points, 4 steps) and 15 s (45 k-points, spin-polarised, 6 steps) on 16 vCPUs (AMD EPYC).", "Our DFT code, r²SCAN+U relaxation (14 atoms, 45 k-points, 10 steps): 31 s on 4 vCPUs (AMD EPYC).", "Our DFT code, r²SCAN+U single point with band energies, 2 runs (14 atoms, 192 k-points, spin-polarised): 23 s (bands at 54 k-points) and 33 s (bands at 189 k-points) on 16 vCPUs (AMD EPYC).", "Our DFT code, r²SCAN+U single point with band energies (14 atoms, 32 k-points, bands at 15 k-points, spin-polarised): 20 s on 4 vCPUs (AMD EPYC).", "Our DFT code, r²SCAN+U+SOC single point with band energies (14 atoms, 32 k-points, bands at 15 k-points): 16 s on 16 vCPUs (AMD EPYC).", "Together these used 1.8 vCPU-hours."]}}